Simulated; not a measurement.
{"formula": "La4ON2", "space_group": "R-3m", "property": "magnetic moments under pressure", "method": {"name": "r²SCAN+rVV10, from cells of slightly less and more volume with the shape and atoms relaxed, at 0 K", "program": "dft", "known_error": "In our tests of r²SCAN on three strongly magnetic metals, the net moment's fall with pressure was within 12% of the measured one in two of them, but three times too small in YFe₂, and in 29 crystals whose d ln m/d ln V was 1 or more, another meta-GGA found no magnetic order in half, and typically differed by a factor of two in the rest."}, "notes": ["Its molecules, chains or layers are only weakly bound to one another, so the modulus, and any slope per GPa, is rough."], "caution": "Some of these results are doubtful; see the notes after them.", "values": {"log_moment_slope_with_log_volume": 6.6, "hydrostatic_bulk_modulus_GPa": 59.7}, "structure": {"cell": {"a": 3.672, "c": 38.075}, "sites": [["La", "6c", 0, 0, 0.1167], ["La", "6c", 0, 0, 0.2926], ["O", "3a", 0, 0, 0], ["N", "6c", 0, 0, 0.4119]], "relaxed_in": "r²SCAN+rVV10", "starting_structure": "a calculated one from the Alexandria database"}, "ground_state": {"method": "r²SCAN+rVV10", "program": "dft", "energy_above_hull_meV_per_atom": 32, "magnetic_order": "ferromagnetic", "kind_of_order_is_decided_in_this_method": false}, "notes_on_the_results": {"notes": ["With 2% less and more volume (steps of 0.02 in ln V), and the shape and atoms relaxed, in the same magnetic order, the pressure changes by +1.21 and −1.17 GPa, which is a bulk modulus of 59.7 GPa. Each 1% of volume changes a by 0.28% and c by 0.45%.", "The integral of the spin density's size, which is 0.16 μB per atom, changes by −15.51% when squeezed and by +10.91% when stretched, so d ln m/d ln V is 6.60. The net moment changes by −0.106 and +0.072 μB per formula unit.", "In this method a strain lowers the structure's energy, so it is mechanically unstable, and these results are for it with its symmetry kept.", "The remaining notes are on the crystal's structure and ground state.", "The magnetic order is undecided, since a rougher run with opposed spins, which are slight within the atomic spheres, ended near or below parallel spins and wasn't followed up. DFT often gives a metal weak moments that the real one lacks, so this one's may not be real."]}, "run_times": {"this_property": ["r²SCAN+rVV10 relaxation in a fixed cell, 5 runs (7 atoms, 675 k-points, spin-polarised): from 15 s to 42 s (both of those: 4 steps) on 16 vCPUs, summing to 2.4 min."]}}